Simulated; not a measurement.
{"formula": "C2H9Ag2N2S3Sb", "space_group": "Pc", "property": "spin–orbit splittings at the band edges", "method": {"name": "r²SCAN with spin–orbit coupling", "program": "dft", "known_error": "In our tests on 11 semiconductors with no atom heavier than tellurium, r²SCAN's split-off energies were typically 5% under the measured ones (in Carrier and Wei, arXiv:cond-mat/0403409), while its gaps are usually too narrow, and its spin splittings have had only one test against measurement (Sakano et al., arXiv:1205.3005)."}, "notes": ["The bands, and so the gap, were made self-consistent with spin–orbit coupling, with no atom moved.", "Coordinates of k are in the reciprocal axes of the conventional cell.", "The remaining notes are on the crystal's structure and ground state.", "r²SCAN+rVV10 puts Cu's and Ag's filled d levels too high, so such a compound's gap is typically 0.6 to 1.1 eV too narrow, and can close."], "values": {"r²SCAN_gap_without_the_coupling_eV": 2.48, "r²SCAN_gap_with_the_coupling_eV": 2.44, "valence_top_at": "near k = (0.29, 0.04, −0.42)", "conduction_bottom_at": "near k = (0.54, 0.06, −0.24)", "valence_spin_splitting_meV": 8, "conduction_spin_splitting_meV": 25}, "structure": {"cell": {"a": 6.103, "b": 11.89, "c": 7.395, "beta": 119.11}, "sites": [["Ag", "2a", 0, 0.1046, 0], ["Ag", "2a", 0.4094, 0.115, 0.91], ["Sb", "2a", 0.5943, 0.1062, 0.4942], ["C", "2a", 0.1471, 0.4829, 0.7966], ["C", "2a", 0.9059, 0.4496, 0.1853], ["N", "2a", 0.1093, 0.3721, 0.7015], ["N", "2a", 0.9395, 0.339, 0.2863], ["H", "2a", 0.0692, 0.2913, 0.2686], ["H", "2a", 0.2054, 0.478, 0.9621], ["H", "2a", 0.275, 0.3296, 0.7595], ["H", "2a", 0.2967, 0.4729, 0.2844], ["H", "2a", 0.7518, 0.4935, 0.191], ["H", "2a", 0.7739, 0.2944, 0.2274], ["H", "2a", 0.8529, 0.4362, 0.023], ["H", "2a", 0.9948, 0.3248, 0.7364], ["H", "2a", 1.0049, 0.3509, 0.4496], ["S", "2a", 0.0155, 0.1004, 0.5368], ["S", "2a", 0.3906, 0.2323, 0.1961], ["S", "2a", 0.6533, 0.2365, 0.7694]], "relaxed_in": "r²SCAN+rVV10", "starting_structure": "a measured one from the Crystallography Open Database"}, "ground_state": {"method": "r²SCAN+rVV10", "program": "dft", "energy_above_hull_meV_per_atom": 50, "magnetic_order": "none"}, "notes_on_the_results": {"notes": ["Without the coupling, neither edge is a threefold level that lies clear of the other bands, so no split-off energy is given.", "Spins at the valence edge: the band's two branches lie 8.1 meV apart. The edge is a valley away from the k-points at which time reversal makes them meet, so it has no linear coefficient.", "Spins at the conduction edge: the band's two branches lie 25 meV apart. The edge is a valley away from the k-points at which time reversal makes them meet, so it has no linear coefficient. Of such points the band comes nearest to the edge at the zone-boundary point k = (0.5, 0, 0), 32 meV higher, near which its branches part by 2αk, with α of 0.17 eV Å roughly along [3 0 1], 0.06 along [0 1 0], and next to nothing at right angles to both."]}, "run_times": {"this_property": ["r²SCAN single point (38 atoms, 24 k-points): 39 s on 4 vCPUs (AMD EPYC).", "r²SCAN single point (38 atoms, 90 k-points): 23 s on 16 vCPUs (AMD EPYC).", "r²SCAN single point with band energies, 3 runs (38 atoms, 24 k-points): from 17 s (bands at 34 k-points) to 37 s (bands at 71 k-points) on 16 vCPUs (AMD EPYC), summing to 83 s.", "r²SCAN+SOC single point with band energies (38 atoms, 24 k-points, with a search for the band edges over many further k-points): 2.6 min on 16 vCPUs (AMD EPYC).", "Together these used 72 vCPU-minutes."]}}